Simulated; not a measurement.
{"fragment": "Al(acac)(CH3)", "formula": "AlC6H10O2", "abbreviations": {"acac": "acetylacetonate, C5H7O2"}, "face": "RuAl(110)", "about": "Part of a network of reactions for the thermal atomic layer deposition of RuAl on itself. The slab was cut from the crystal at rev-vdW-DF2's lattice (a = 2.993 Å), and is 6.3 Å thick, with its lowest 50% of atoms held and Al and Ru outermost. In rev-vdW-DF2 its surface energy is 42% above that of the lowest face that was tried, (100), at chemical potentials midway between those of the film's equilibria with its two neighbouring solids. In rev-vdW-DF2's tests of this slab with Cl, CO and an adatom, a finer k-mesh than the energies' moved an energy of adsorption by up to 0.007 eV (0.4%), a wider cell (where the site was the same) by 0.01 eV (0.6%), and more held layers by 0.05 eV (2.7%), where the percentages are of those energies' mean size. The clean slab has no moment in rev-vdW-DF2, but r²SCAN+rVV10 has a magnetic state that is 1 meV an atom lower, which isn't used.", "method": "Plane-wave PAW DFT. rev-vdW-DF2 made the structures and vibrations, from starts that learned potentials proposed, and r²SCAN+rVV10, optB88-vdW and RPBE are single points on those structures. optB88-vdW is close kin to rev-vdW-DF2, so their agreement shows little, and RPBE has no dispersion, so it binds large fragments too weakly. A star marks what is adsorbed. Each fragment is alone in its cell on a clean face, where a film that grows is crowded and rough. Energies are electronic, with no zero-point energy unless they say so. The slab is Al32Ru32, with its lowest 32 atoms held, in a cell of 1.01 nm² by 25 Å, with a dipole correction. Its k-mesh is 2×2 shifted for structures and 3×3 for energies, which are extrapolated from a Gaussian smearing of 0.2 eV. Each energy had a search for lower electronic states. rev-vdW-DF2's also tested for a magnet, and the other methods have spin only where it found one. Free molecules and solids were relaxed in rev-vdW-DF2 too, in cells and meshes of their own, and each method has one cutoff for them and the slab. Atoms count as bonded within 1.22 times the sum of their covalent radii plus 0.1 Å, and hollows of different stacking aren't told apart. Wavenumbers are with the slab held still, so by the reduced mass the stretch of a bond to one of its atoms is too low, by up to about half where that atom is much the lighter.", "search": "The learned potential PET-MAD relaxed 112 starts, which were made by docking it at random sites. It then tried 96 changes to the lowest. Another learned potential relaxed 144 more starts. DFT relaxed 5 of the proposed structures.", "known_errors": ["Against 9 binding energies of H, O and small molecules on Ru, Rh and Ir, derived from measurements, the mean absolute error was 0.33 eV (29% of the mean size) in rev-vdW-DF2, 0.49 (43%) in r²SCAN+rVV10, 0.33 (29%) in optB88-vdW and 0.29 (25%) in RPBE. In rev-vdW-DF2, all of them were too strong. RPBE's error is mostly that of NH₃ and two alkanes, which it binds too weakly or not at all. In rev-vdW-DF2, 7 differences between them of over 0.2 eV (0.61 on average) were 25% off, and 100% had the right sign. So rev-vdW-DF2 missed our pass mark (0.2 eV and 25%, with differences under 50% off and 85% right in sign). Trends between faces are barely tested. No measured case had a halogen, a precursor or a large ligand, or was on Mo or a compound.", "In all 26 whole reactions that were checked against tabulated enthalpies (of metal halides, carbonyls and RuO₄), all four methods put the way from the gaseous precursor to the film too far uphill, by a mean 1.6 to 1.9 eV a molecule (47% to 57% of the mean size). Their spread doesn't show this error, and how it's shared among the steps is unknown.", "A random 75 early fragments were searched again, about three times as hard and from another seed. In rev-vdW-DF2 that found a state over 0.1 eV lower (3% of a mean formation energy) in 6 of them, by at most 0.8 eV. The larger ones among them had had about 50 to 65 starts on PET-MAD, where later ones have 112."], "first_starts_that_became_something_else_on_PET-MAD": {"Al(CH3C(O)CC(CH3)O)(CH3)* + H*": 6, "AlH(CH3C(O)CC(CH3)O)(CH3)*": 3, "Al(CH3C(O)CC(CH2)O)(CH3)* + 2 H*": 1, "Al(acac)* + CH3*": 1}, "formation_energy_eV": {"reaction": "Al(solid) + 6 CH4(g) + 2 H2O(g) → Al(acac)(CH3)* + 9 H2(g)", "rev-vdW-DF2": 1.87, "r²SCAN+rVV10": 2.22, "optB88-vdW": 1.67, "RPBE": 5.04, "range": "3.37 eV, 125% of their mean size (0.55 eV without RPBE)", "signs": "agree"}, "in_rev-vdW-DF2": {"bonded": "Al to 2 Al and 1 Ru; C to 1 Ru (×3); O to 1 Al (×2); C to 1 Al and 1 Ru; H to 1 Ru", "bonds_to_the_slab_Å": {"Al1–Ru(s)": [2.5], "Al1–Al(s)": [2.79, 2.88], "C10–Ru(s)": [2.22], "O11–Al(s)": [1.97], "C12–Ru(s)": [2.19], "C14–Ru(s)": [2.27], "C14–Al(s)": [2.5], "C15–Ru(s)": [2.39], "H17–Ru(s)": [1.84], "O19–Al(s)": [1.96]}, "own_bonds_Å": {"Al1–C2": 1.96, "C6–C10": 1.51, "Al1–O11": 1.87, "C10–O11": 1.42, "C10–C12": 1.43, "C12–C14": 1.46, "C14–C15": 1.48, "C15–H17": 1.21, "Al1–O19": 1.89, "C14–O19": 1.41}, "bader_charge_e": -0.54, "bader_charges_e": {"Al1": 2.24, "C2": -0.69, "C6": 0.03, "C10": 0.36, "O11": -1.41, "C12": -0.1, "C14": 0.35, "C15": -0.05, "O19": -1.41}, "work_function_eV": {"clean": 4.91, "with_it": 4.17}, "d_band_centre_of_the_bonded_atoms_when_clean_eV": -0.83, "largest_move_of_a_slab_atom_Å": 0.26, "poses_and_their_eV_above_it_on_the_structures_mesh": [["Al to 2 Al and 1 Ru; C to 1 Ru (×3); O to 1 Al (×2); C to 1 Al and 1 Ru; H to 1 Ru", 0.0], ["Al to 2 Al and 1 Ru; C to 1 Ru (×2); H to 1 Ru; O to 1 Al", 0.03], ["Al to 2 Al and 1 Ru; H to 1 Ru (×2); C to 1 Ru (×3); O to 1 Al (×2)", 0.05], ["Al to 2 Al and 1 Ru; C to 1 Ru (×2); O to 1 Al (×2); C to 1 Al and 1 Ru", 0.12], ["Al to 2 Al and 1 Ru; C to 1 Ru (×2); O to 1 Al (×2); C to 2 Ru", 0.19]], "structure_Å": "Al1 0.00 0.00 2.18; C2 -0.73 0.50 3.93; H3 -0.66 1.59 4.09; H4 -1.79 0.21 4.02; H5 -0.17 0.00 4.75; C6 4.11 -0.25 2.70; H7 4.87 -1.02 2.82; H8 3.87 0.21 3.68; H9 4.56 0.60 2.11; C10 2.84 -0.77 2.07; O11 1.85 0.24 2.07; C12 2.52 -2.16 2.19; H13 3.27 -2.80 2.66; C14 1.20 -2.77 2.00; C15 0.90 -4.09 2.61; H16 -0.06 -4.07 3.15; H17 0.71 -4.99 1.84; H18 1.71 -4.47 3.24; O19 0.11 -1.87 1.94; Al(s) 1.92 0.73 0.16; Al(s) 0.14 -1.72 -0.01; Ru(s) -0.67 0.75 -0.11; Ru(s) 2.95 -1.75 0.09; Ru(s) 1.11 -4.18 0.23"}, "run_times": ["a search for a fragment's poses with the learned potential PET-MAD (83 atoms): 579 s on 16 vCPUs (Intel Xeon).", "relaxations with a learned potential, and not DFT (83 atoms): 27 s on one shared H100.", "rev-vdW-DF2 relaxation of a slab, 6 runs (64 to 83 atoms): 22 to 293 s each on 16 vCPUs (AMD EPYC, Intel Xeon).", "rev-vdW-DF2 single point on a slab, with a search for lower electronic states, 4 runs (64 to 83 atoms): 15 to 997 s each on 16 vCPUs (AMD EPYC, Intel Xeon).", "r²SCAN+rVV10 single point on a slab, with a search for lower electronic states, 2 runs (64 to 83 atoms): 175 to 202 s each on 16 vCPUs (Intel Xeon).", "optB88-vdW single point on a slab, with a search for lower electronic states, 2 runs (64 to 83 atoms): 29 to 34 s each on 16 vCPUs (AMD EPYC).", "RPBE single point on a slab, with a search for lower electronic states, 2 runs (64 to 83 atoms): 24 to 29 s each on 16 vCPUs (AMD EPYC).", "rev-vdW-DF2 force constants of an adsorbate by finite differences in the DFT code, 4 runs (83 atoms): 278 to 774 s each on 16 vCPUs (AMD EPYC, Intel Xeon)."]}